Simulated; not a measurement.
{"material": "amorphous Ge₃₂Se₂₅Te₂₄S₁₉", "nominal_atomic_percent": {"Ge": 32.0, "S": 19.0, "Se": 25.0, "Te": 24.0}, "how_its_cells_were_made": "A learned potential (a NEP) cooled 6 melts of about 100 atoms (starting temperature 1200 K) at 0.7 K/ps, under 0.3 GPa, and another, PET-MAD, annealed them. VASP, in r²SCAN+rVV10 without spin, then relaxed each glass's atoms and volume at 0 K. The melts were cooled under a load, which was chosen to bring six trial glasses near their measured densities. So fast a quench leaves more disorder than a real glass has, and the composition may really crystallise or unmix.", "cell": "Number 5 of 6. One cell's values scatter about the glass's.", "atoms_in_the_cell": {"Ge": 32, "S": 19, "Se": 25, "Te": 24}, "structure": {"method": "A learned potential's quench, last relaxed in r²SCAN+rVV10 by our DFT code.", "cubic_cell_side_angstrom": 14.612, "positions_angstrom": {"Ge": [[1.94, 2.82, 14.11], [13.18, 3.62, 9.51], [12.73, 11.76, 5.29], [13.89, 9.85, 8.69], [11.4, 4.27, 5.99], [3.4, 12.3, 11.07], [12.08, 8.95, 13.63], [4.83, 11.32, 7.1], [10.95, 3.83, 12.45], [3.19, 1.53, 2.69], [7.31, 14.39, 8.36], [0.58, 10.88, 12.27], [9.7, 11.86, 13.07], [10.17, 5.22, 3.41], [2.72, 8.39, 7.8], [3.41, 6.08, 13.77], [10.38, 9.46, 6.61], [0.98, 2.68, 2.72], [14.53, 2.55, 6.08], [8.23, 13.21, 1.79], [1.59, 8.92, 0.5], [5.68, 6.19, 8.46], [1.35, 14.49, 12.19], [7.45, 6.85, 1.76], [4.22, 8.07, 5.93], [6.21, 0.08, 4.43], [9.4, 12.78, 4.96], [8.95, 3.93, 0.54], [10.09, 0.88, 14.16], [4.19, 7.83, 2.46], [10.55, 0.94, 10.17], [0.6, 14.17, 3.93]], "S": [[12.14, 5.66, 4.36], [11.46, 13.48, 4.56], [2.81, 7.84, 4.21], [5.7, 9.77, 5.74], [2.55, 10.28, 11.35], [0.68, 3.98, 0.94], [2.05, 1.0, 10.41], [9.5, 7.2, 2.6], [9.66, 5.36, 13.55], [11.78, 2.3, 13.87], [6.26, 7.94, 3.29], [0.44, 1.24, 13.64], [12.32, 2.23, 5.93], [0.86, 0.5, 5.99], [10.7, 3.69, 1.88], [3.17, 13.44, 12.97], [8.51, 11.61, 3.3], [6.3, 14.26, 2.23], [1.79, 7.57, 13.31]], "Se": [[0.85, 4.13, 4.58], [10.67, 14.05, 12.39], [9.82, 14.0, 8.67], [2.53, 4.3, 12.36], [13.87, 1.04, 2.67], [2.59, 10.8, 7.65], [14.23, 12.95, 11.63], [6.46, 10.89, 8.86], [0.61, 11.02, 14.61], [10.34, 14.34, 1.6], [8.02, 1.99, 14.14], [3.68, 9.74, 1.22], [11.55, 8.93, 8.59], [8.95, 7.54, 6.37], [9.03, 11.44, 6.87], [3.94, 7.42, 9.63], [14.59, 11.89, 3.81], [8.44, 0.35, 5.21], [7.0, 4.55, 1.7], [11.78, 9.64, 4.71], [9.13, 4.13, 5.24], [3.63, 5.72, 1.52], [5.3, 5.98, 6.14], [2.67, 13.84, 2.81], [12.88, 1.26, 9.87]], "Te": [[8.17, 7.06, 8.78], [4.57, 13.76, 6.25], [10.1, 10.69, 10.78], [13.21, 4.93, 11.79], [14.57, 7.93, 2.28], [13.66, 8.98, 11.53], [0.31, 7.78, 7.22], [5.8, 6.09, 12.71], [0.84, 3.63, 8.25], [6.81, 8.1, 14.19], [4.2, 2.0, 0.36], [9.24, 3.08, 10.6], [11.59, 5.27, 8.33], [6.53, 0.12, 10.93], [13.37, 12.29, 7.67], [5.41, 3.77, 9.47], [7.38, 12.11, 14.25], [6.05, 12.02, 11.09], [2.36, 13.59, 9.08], [10.02, 8.3, 12.11], [12.72, 6.91, 0.56], [11.49, 11.19, 0.22], [7.22, 2.49, 7.79], [4.84, 2.31, 4.58]]}}, "density": {"method": "The volume that VASP's r²SCAN+rVV10 gave after the learned potential's quench.", "known_error": "It was about 4% under the measured density in 32 chalcogenide glasses and films.", "g_per_cm3": 4.24}, "thermal_conductivity": {"method": "Calculated by the harmonic theory of Allen and Feldman, in r²SCAN+rVV10 without spin, by our plane-wave PAW DFT code. That relaxed the cell's atoms again at its volume, to 0.003 eV/Å, and found its force constants by perturbation theory, at 300 eV and Γ. They were interpolated to 4×4×4 wavevectors, with the long-ranged forces of the Born charges. A mode's diffusivity sums its couplings to the others by the heat flux, and we gave that sum's delta function a Gaussian's standard deviation of 0.43 meV, which is four spacings of the lower half of the modes. The modes have Bose–Einstein statistics, and the structure is frozen at every temperature. Anharmonicity, the long free paths of sound waves, any electrons' heat and a film's interfaces are left out.", "known_error": "It usually reads low, and it failed its check on changes. For about 35 chalcogenide glasses and films at room temperature, it gave a median of about 0.75 of the measured value, and 0.6 to 1.15 for eight in ten. Most bulk selenides read about 0.7, as did Ge₂Sb₂Te₅, the best-measured film, while one laboratory's films and two Te-rich glasses mostly read high. It followed the changes among bulk Ge–Ga–Se glasses, but among like tellurides it did worse than assuming none. Other temperatures are unchecked, and many such glasses soften or crystallise below 600 K.", "at_300_k_w_per_m_k": 0.136, "along_x_y_and_z_at_300_k_w_per_m_k": [0.141, 0.123, 0.145], "by_temperature_w_per_m_k": {"100 K": 0.123, "150 K": 0.13, "200 K": 0.133, "250 K": 0.135, "300 K": 0.136, "400 K": 0.137, "500 K": 0.138, "600 K": 0.138}}, "dielectric_response": {"method": "Perturbation theory in r²SCAN+rVV10 by our DFT code, on one shifted k-point, with the ions' part from the harmonic modes at Γ. One soft mode can dominate that part in a cell.", "known_error": "These weren't checked against measurements, and defect levels in a quenched cell's gap can inflate them. In 99 chalcogenide cells the electronic constant was a median 6% above that of a method in VASP, and the static one 9%.", "electronic_dielectric_constant": 7.52, "static_dielectric_constant": 10.6, "mean_born_charges_e": {"Ge": 2.39, "S": -1.68, "Se": -1.33, "Te": -0.47}}, "run_times": ["r²SCAN+rVV10 relaxation, perturbation theory with a field and Allen–Feldman sums in our DFT code (100 atoms): 834 s on 16 vCPUs (AMD EPYC)."]}